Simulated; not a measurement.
{"formula": "CaSiTeO6", "space_group": "P312", "property": "Seebeck coefficient against doping and temperature", "of": {"carriers": "electrons"}, "method": {"name": "Boltzmann equation at a constant relaxation time, on HSE06's bands with spin–orbit coupling, as our own script fitted them to its levels and r²SCAN's", "program": "The DFT code and BoltzTraP2 26.3.1", "known_error": "In our only tests with gaps over 1 eV in r²SCAN, on three oxides and TiCoSb, whose gaps reach 2.2 eV, it fell short of all 14 measured coefficients, typically by a third."}, "notes": ["BoltzTraP2 interpolated the bands from 82 k-points that symmetry leaves distinct, and misses further points near the edges by about 3 meV.", "Each mass is that of one parabolic band with as many electrons and the same conductivity or Seebeck coefficient.", "The values without an axis are for grains of all orientations side by side.", "While one sign of carrier conducts, the coefficient depends on how the relaxation time changes with energy, and not on its length. The second set of values has scattering in proportion to the density of states, which in doped crystals missed measurements by more, nearly always falling short, and sometimes had the wrong sign.", "The highest power factor is sought among the dopings of 10¹⁷ to 10²¹ per cm³ that give the coefficient the carriers' own sign, and leave the Fermi level within 0.5 eV of the gap.", "Doping only moves the Fermi level in the static crystal's bands, which is crude at 10²¹ per cm³. Phonon drag and polarons are left out, and whether the crystal can be so doped or so heated isn't calculated.", "The remaining notes are on the crystal's structure and ground state.", "The gap in r²SCAN is typically 20 to 30% too narrow, by our tests."], "caution": "Some of these results are doubtful; see the notes after them.", "structure": {"cell": {"a": 4.921, "c": 5.077}, "sites": [["Ca", "1a", 0, 0, 0], ["Si", "1d", "1/3", "2/3", 0.5], ["Te", "1f", "2/3", "1/3", 0.5], ["O", "6l", 0.019, 0.3848, 0.7034]], "relaxed_in": "r²SCAN", "starting_structure": "a calculated one, made by putting other elements into a structure from the Materials Project or the Crystallography Open Database and relaxing it with the learned potential PET-OMat"}, "values": {"net_doping_per_cm3": [1e+18, 1e+19, 1e+20, 1e+21], "seebeck_coefficient_microvolt_per_K": {"300 K": [-419, -228, -77, null], "600 K": [-511, -315, -138, -38], "900 K": [-566, -369, -184, -56]}, "seebeck_coefficient_with_scattering_by_density_of_states_microvolt_per_K": {"300 K": [-367, -180, -46, null], "600 K": [-457, -262, -92, 3], "900 K": [-508, -312, -128, -1]}, "seebeck_coefficient_by_axis_microvolt_per_K": {"a": {"300 K": [-420, -228, -78, null], "600 K": [-512, -316, -139, -40], "900 K": [-568, -371, -185, -59]}, "c": {"300 K": [-418, -226, -76, null], "600 K": [-509, -313, -136, -28], "900 K": [-562, -365, -179, -41]}}, "conductivity_over_relaxation_time_1e18_per_ohm_m_s": {"300 K": [0.05, 0.49, 4.6, null], "600 K": [0.047, 0.46, 4.4, 29], "900 K": [0.043, 0.43, 4.1, 28]}, "conductivity_over_relaxation_time_by_axis_1e18_per_ohm_m_s": {"a": {"300 K": [0.058, 0.57, 5.3, null], "600 K": [0.054, 0.54, 5.1, 36], "900 K": [0.051, 0.51, 4.8, 34]}, "c": {"300 K": [0.033, 0.33, 3.0, null], "600 K": [0.031, 0.31, 2.9, 17], "900 K": [0.028, 0.28, 2.7, 16]}}, "fermi_level_above_the_conduction_band_bottom_eV": {"300 K": [-0.06, 0.01, 0.13, null], "600 K": [-0.18, -0.05, 0.11, 0.49], "900 K": [-0.32, -0.14, 0.08, 0.47]}, "conductivity_mass_in_electron_masses": {"300 K": [0.57, 0.57, 0.62, null], "600 K": [0.6, 0.61, 0.65, 0.96], "900 K": [0.65, 0.65, 0.69, 1.0]}, "seebeck_mass_in_electron_masses": {"300 K": [0.56, 0.56, 0.58, null], "600 K": [0.57, 0.58, 0.59, 0.63], "900 K": [0.59, 0.59, 0.6, 0.63]}, "highest_power_factor_over_relaxation_time_1e10_W_per_m_K2_s": {"300 K": 3.1, "600 K": 8.4, "900 K": 14}, "doping_at_that_power_factor_per_cm3": {"300 K": 3e+19, "600 K": 1e+20, "900 K": 2e+20}, "seebeck_coefficient_at_that_power_factor_microvolt_per_K": {"300 K": -138, "600 K": -138, "900 K": -144}, "gap_of_these_bands_eV": 5.47}, "ground_state": {"method": "r²SCAN", "program": "dft", "energy_above_hull_meV_per_atom": 10, "magnetic_order": "none"}, "notes_on_the_results": {"notes": ["The bands are r²SCAN's, corrected by a fit to HSE06's own levels at 52 k-points. Near the edges the fit misses a point that is left out of it by about 6 meV, on average.", "The bands have a gap of 5.47 eV, against a gap of 4.30 eV in r²SCAN with spin–orbit coupling.", "Within 0.3 eV of their bottom, the conduction bands have minima at Γ (one valley).", "A null Seebeck coefficient at one doping is where the Fermi level would lie over 0.5 eV beyond the gap, which wasn't calculated."]}, "run_times": {"this_property": ["r²SCAN+SOC single point with band energies, 2 runs (9 atoms, 96 k-points): 10 s (bands at 46 k-points) and 18 s (bands at 65 k-points) on 16 vCPUs (Intel Xeon).", "r²SCAN+SOC single point with band energies, 2 runs (9 atoms, 96 k-points): 17 s (bands at 13 k-points) and 34 s (bands at 15 k-points) on 4 vCPUs (Intel Xeon).", "Gaussian-process model of a hybrid's correction to the bands, 3 runs: 1 to 2 s each on 4 vCPUs (Intel Xeon), summing to 4 s.", "HSE06+SOC single point with band energies, 2 runs (9 atoms, 4×4×4 k-mesh, light settings): 2.0 min (bands at 17 k-points) and 3.6 min (bands at 22 k-points) on 16 vCPUs (Intel Xeon).", "BoltzTraP2, band interpolation and Boltzmann transport (9 atoms, 18 bands, 82 irreducible k-points): 10 s on 4 vCPUs (Intel Xeon).", "BoltzTraP2, band interpolation and search for valleys (9 atoms, 18 bands, 82 irreducible k-points): 2 s on 4 vCPUs (Intel Xeon).", "Together these used 1.7 vCPU-hours."]}}